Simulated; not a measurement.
{"formula": "GdTmAg2O4", "space_group": "P-3m1", "property": "effective masses", "method": {"name": "r²SCAN without spin–orbit coupling or phonons, as the bare bands' conductivity masses, averaged over each edge's carriers at 300 K", "program": "Our DFT code and BoltzTraP2 26.3.1", "known_error": "We have no test on magnets, whose masses depend strongly on the functional."}, "notes": ["A carrier's mass is the harmonic mean over directions.", "The distance to the next band is the least at one k-point, among the states within 0.1 eV of the edge.", "Spin–orbit coupling on its heavy atoms can change the masses markedly.", "Real 4f levels, which are left out, can lie within the gap, and then take the place of a band edge.", "The moments are held in their order, which a real crystal may have lost at 300 K. Another order, even of nearly the same energy, can halve or double a heavy mass.", "The remaining notes are on the crystal's structure and ground state.", "Tm is calculated as trivalent, with its 4f electrons held in the core, so their moment and levels are left out. Its PAW file is pslibrary's, regenerated with an added f projector that was set by agreement with VASP.", "Tm's empty 4f level may really lie below the conduction band, and narrow the gap.", "The gap in r²SCAN is usually too narrow, unless a real 4f level lies inside it.", "r²SCAN can choose the wrong magnetic order, or give one to a crystal that really has none."], "structure": {"cell": {"a": 3.497, "c": 12.419}, "sites": [["Ag", "2d", "1/3", "2/3", 0.2536], ["Gd", "1a", 0, 0, 0], ["Tm", "1b", 0, 0, 0.5], ["O", "2d", "1/3", "2/3", 0.0879], ["O", "2d", "1/3", "2/3", 0.4194]], "relaxed_in": "r²SCAN", "starting_structure": "a calculated one from the Open Quantum Materials Database"}, "values": {"electron_mass_mₑ": 0.62, "electron_masses_by_direction_mₑ": {"in the ab plane": 0.87, "along c": 0.39}, "electron_density_of_states_mass_mₑ": 0.65, "effective_density_of_conduction_states_at_300_K_per_cm3": 1.3e+19, "distance_to_the_next_conduction_band_of_its_spin_eV": 0.75, "hole_mass_mₑ": 2.6, "hole_masses_by_direction_mₑ": {"in the ab plane": 2.0, "along c": 8.4}, "hole_density_of_states_mass_mₑ": 12, "effective_density_of_valence_states_at_300_K_per_cm3": 1e+21, "distance_to_the_next_valence_band_of_its_spin_eV": 0.0}, "ground_state": {"method": "r²SCAN", "program": "our DFT code", "energy_above_hull_meV_per_atom": 13, "magnetic_order_without_the_4f_moments_of_Tm": "antiferromagnetic"}, "notes_on_the_results": {"notes": ["The magnetic cell is twice as large as the crystal's primitive cell. That folds the bands, so the next band can be the same one, brought from another wavevector."]}, "run_times": {"this_property": ["Our DFT code, r²SCAN single point with band energies, 7 runs (16 atoms, 288 k-points, spin-polarised): from 38 s (bands at 1 k-point) to 2.3 min (bands at 151 k-points) on 16 vCPUs (Intel Xeon), summing to 10 min.", "BoltzTraP2, band interpolation and Boltzmann transport (16 atoms, 12 bands, 724 irreducible k-points): 31 s on 4 vCPUs (Intel Xeon).", "Together these used 2.7 vCPU-hours."]}}